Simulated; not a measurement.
{"title": "Selective deposition: binding and first reactions of MoO₂Br₂ [dibromodioxomolybdenum] on bare Mo(110)", "notation": "A star marks what is bound to the surface.", "series": [{"series": "Selective deposition: MoO₂Br₂ [dibromodioxomolybdenum] on each surface", "what_changes": "the surface"}, {"series": "Selective deposition: each precursor on bare Mo(110)", "what_changes": "the precursor"}], "method": {"slab": "The slab was cut from the bulk crystal, with 4 atomic layers. The lowest 2 are held at the bulk's places. For this record DFT relaxed all but the 32 held atoms of the slab's 64 (Mo₆₄), in a periodic cell of 10.89 by 10.89 Å at 109° (1.12 nm²) that is 25 Å high.", "dft": "Plane-wave PAW DFT, with a cutoff of 540 eV (around which the plane waves fade out), a 3×3 mesh of k-points centred on Γ, Gaussian smearing of 0.2 eV and a dipole correction. Each gas is one molecule in a box, at the same cutoff. Structures were converged on r²SCAN+rVV10's own forces, to 0.03 eV/Å unless a doubt says otherwise, by our optimiser, in which a learned potential only chooses the next point. Each energy is then a single point with a search for lower electronic states, magnetic ones included. The values in optB88-vdW, rev-vdW-DF2 and RPBE are such single points on r²SCAN+rVV10's structures, and not those methods' own minima or saddles. RPBE has no dispersion term, so can put a state that dispersion binds, as it does a large adsorbed molecule, far too high.", "search_for_poses": "Poses of the whole molecule were proposed by the learned potential PET-MAD-S 1.6.0 and another learned potential, from 208 starts and by brief heating. DFT relaxed 6 of the lowest. The bound state is the lowest that stayed whole, of those and of the reactions' own starts, and a lower one may exist.", "search_for_reactions": "The sorts of reaction were chosen by rule, from the molecule's groups and the face's sites. Each was searched with the potential PET-MAD (PET-MAD-S 1.6, learned from r²SCAN without spin), with D3(BJ) added, from many docked starts at a few sites of each kind and from the lowest poses, by climbing from half-made bonds and by driving them. DFT followed the likeliest paths of the likeliest sorts, going by their tops and by how firmly their products are held. A product is its own path's, where one was joined, and a lower one may lie at another site. A saddle has a negative curvature in DFT, and was followed down on both sides unless its outcome says otherwise. No barrier was searched for between the gas, the bound state and a path's own start. A lower path, or another reaction altogether, may exist.", "warnings": "The optimiser's points go through the program's interface for dynamics, which can warn of a trajectory's energy whenever the search jumps to an unrelated structure. A real change of electronic state at a given structure shows against its single point, and is then listed as a doubt.", "states": "All of these are r²SCAN+rVV10's, unless a key names another method. An atom's number is its place in the cell, and a bonded neighbour is any atom within about 1.3 times the sum of the covalent radii, which at a saddle can be a mere contact. Energies count from the surface before the step, with any arriving gas far away. An imaginary wavenumber is from DFT's curvature along a direction that the optimiser's model gave, so its size is a lower limit. Atoms' moments are Hirshfeld's. Where a molecule has no bound empty level, its LUMO is a state of its box. A d band's centre is taken from 10 eV below the Fermi level to 5 eV above. The dipole is the whole cell's, and is positive where its positive end is on top. Positions are those of the molecule and the atoms that hold it, with the vacuum along +z."}, "known_errors": ["This method's transition states missed our check against measurements: r²SCAN+rVV10 put 18 of 19, mostly of small molecules on silicon and metals, lower against the gas than experiments do, and was off by 0.38 eV on average (76% of their mean size, or 3.7 decades in a rate at 250 °C), and rev-vdW-DF2 by 0.30 eV (59%). A second check judged r²SCAN+rVV10's mean errors by pass marks that we fixed beforehand. Its measurements are mostly of small molecules, and its desorptions mostly of weakly bound ones, near 200 K. The 55 free-energy barriers to desorption from metals were 22% off, mostly too high, which passes, but is no better than guessing one value for all (rev-vdW-DF2 was 30% off, mostly too low, and misses). Without Au and Ag r²SCAN+rVV10's error is 32%, which would miss. The 31 on bare oxides and graphite were 18% off, which passes (rev-vdW-DF2 was 29% off, and misses). The 20 prefactors of desorption were 1.5 decades off, mostly too high, which only just passes, but is no better than guessing one value for all. The 16 free-energy barriers to a first reaction on metals were 26% off, mostly too low, which misses (rev-vdW-DF2 was 26% off, mostly too low, and misses). The 14 free-energy barriers to a layer's decomposition on metals were 51% off, mostly too high, which misses, and is no better than guessing one value for all (rev-vdW-DF2 was 50% off, and misses). The worst was four times too high, in a perfect layer that left its fragments no free site, and 3 more layers gave no value. The 10 chances that a precursor reacts at a collision were 4.2 decades off, too high in 8, which misses, and is no better than guessing one value for all (rev-vdW-DF2 was 4.0 decades off, too high in 8, and misses). About half of those references are our estimates from the dose that saturates a face, whereas the calculation is for its best site. The 12 chances that H₂ or CH₄ reacts at a collision with a metal were 1.6 decades off, too high in 12, which passes (rev-vdW-DF2 was 1.0 decades off, too high in 10, and passes). The 43 full layers' densities were 27% off, which misses. On metals the outcome was right for 42 of 43 molecules that react on heating, and 18 of 27 that leave whole, which misses. Another 5 of its slowest cases hadn't ended. No rate was checked for a precursor of Mo, Ru or Hf, on a native oxide, or for any precursor on a layer.", "In r²SCAN+rVV10, 39 bound states moved by 0.02 eV on average (1% of the binding), and by 0.2 eV at most. The tops of 34 fastest reactions moved by 0.11 eV (11% of the barrier): four were lower by 0.1 to 0.5 eV, and three were higher, the worst by 0.8 and 1.2 eV. Once a slower reaction's top fell by 0.5 eV, which made it the fastest. Both searches share their potentials and their rules for sites, so they can miss the same path.", "Outside the rates, energies are electronic ones, extrapolated to no smearing, with no zero-point, thermal or entropy terms and no spin–orbit coupling. They hold for this slab and coverage, and the slab's size wasn't varied for this case.", "The face is one ideal slab, without steps, defects or impurities other than any that its description names, and it carries one such molecule in each cell.", "These are calculated steps on ideal slabs, and no forecast of whether or where a film grows, even where the methods agree. A rule that we built on such steps called 22 of 50 published cases of selective deposition rightly (44%), where always saying “no selectivity” gets 25."], "binding": {"value": {"quantity": "adsorption energy, which is negative where it binds. With its sign turned it's the barrier to desorption, if none lies in the way of adsorption", "eV": {"r²SCAN+rVV10": -5.66, "optB88-vdW": -5.04, "rev-vdW-DF2": -5.09, "RPBE": -2.92}, "agreement": "The slab's 3 methods with dispersion agree on the sign, and span 0.62 eV, or 11% of r²SCAN+rVV10's value. RPBE, without dispersion, has the same sign as r²SCAN+rVV10."}, "relaxed_poses_above_the_lowest_in_r²SCAN+rVV10_eV": "0.00 (it reacted), 0.01 (it reacted), 0.36, 0.41 (it reacted), 0.50, 0.61 (it reacted). These are the relaxations' own energies, before any search for a lower magnetic state.", "held_by": "4 bonds between its Mo and the face's Mo, 5 bonds between its O and the face's Mo and 5 bonds between its Br and the face's Mo", "shortest_distances_Å": {"its Mo to the face's Mo": 2.29, "its O to the face's Mo": 2.05, "its Br to the face's Mo": 2.72}, "its_most_stretched_bond": "Mo–O, by 23%", "states": {"the surface alone": {"bonded_neighbours_Å": {"Mo53": "10 Mo at 2.65 to 3.14", "Mo54": "10 Mo at 2.65 to 3.14"}, "bader_charges_e": {"Mo53": -0.07, "Mo54": -0.07}, "work_function_eV": 4.74, "d_band_centres_from_the_fermi_level_eV": {"Mo53": -0.34, "Mo54": -0.34}, "dipole_e_Å": 0.08}, "the free molecule": {"bonded_neighbours_Å": {"Mo65": "O67 1.68, O66 1.68, Br68 2.39, Br69 2.39"}, "bader_charges_e": {"Mo65": 2.33}, "homo_lumo_gap_eV": {"r²SCAN+rVV10": 3.8}}, "the bound molecule": {"bonded_neighbours_Å": {"Mo53": "11 Mo at 2.29 to 3.17, Br68 2.93", "Mo54": "O66 2.13, O67 2.18, 11 Mo at 2.62 to 3.28", "Mo65": "O66 2.00, O67 2.06, Mo53 2.29, Mo54 2.62, Mo49 2.89, Mo58 3.46, Br69 2.70, Br68 2.71"}, "bader_charges_e": {"Mo53": 0.14, "Mo54": 0.53, "Mo65": 1.06, "sum over the atoms from the gas": -2.35}, "work_function_eV": 4.43, "dipole_e_Å": 0.24}}, "vibrations": {"method": "r²SCAN+rVV10, harmonic, with imaginary wavenumbers written as negative", "moving_atoms": "Br2MoO2", "zero_point_energy_less_the_reactants_eV": -0.02, "wavenumbers_per_cm": [512, 506, 401, 391, 289, 257, 233, 183, 164, 115, 106, 90, 75, 69, 25]}, "positions_Å": "Mo49 3.58 5.13 12.71; Mo50 2.66 7.76 12.65; Mo52 4.53 2.56 12.61; Mo53 6.39 5.02 12.52; Mo54 5.44 7.83 12.69; Mo56 7.32 2.51 12.62; Mo57 9.13 5.09 12.64; Mo58 8.12 7.67 12.71; Mo65 5.70 5.95 14.50; O66 6.81 7.60 14.30; O67 3.95 6.89 13.98; Br68 7.85 4.37 14.97; Br69 4.10 3.85 15.06"}, "reactions": [{"sort": "scission of its Mo–Br bond", "equation": "MoO₂Br₂ → MoBr* + O* + O* + Br*, in which further bonds part too", "reacting_bonds": {"where_the_path's_search_began": "with the molecule's Mo brought to a Mo atom bonded to ten Mo, and its Br to a Mo atom bonded to ten Mo", "bonds_to_break": ["Mo65–Br69"], "pairs_that_the_search_drew_together": ["Mo65–Mo52", "Br69–Mo64"]}, "outcome": "No barrier was found along this path. DFT followed it downhill to the reacted state. It starts 0.46 eV below the reactants apart, with the gas's nearest atom 3.8 Å from one of the surface's. The product has a lower form, which a learned potential found and DFT relaxed, and the way to it wasn't calculated. The reaction energy is that form's.", "values": [{"quantity": "reaction energy with all the products on the surface, from the reactants apart", "eV": {"r²SCAN+rVV10": -6.62, "optB88-vdW": -5.91, "rev-vdW-DF2": -5.99, "RPBE": -3.84}, "agreement": "The slab's 3 methods with dispersion agree on the sign, and span 0.71 eV, or 11% of r²SCAN+rVV10's value. RPBE, without dispersion, has the same sign as r²SCAN+rVV10."}], "states": [{"state": "the path's start", "is": "no minimum, but the point from which DFT's free relaxation began, as the potential's search placed it", "energy_eV": -0.46, "lengths_Å": {"Mo65–Br69": 2.41, "Mo65–Mo52": 4.62, "Br69–Mo64": 3.96}}, {"state": "the path's end", "is": "a minimum", "energy_eV": -5.87, "lengths_Å": {"Mo65–Br69": 3.36, "Mo65–Mo52": 2.29, "Br69–Mo64": 2.77}, "bonded_neighbours_Å": {"Mo52": "O67 2.12, 11 Mo at 2.29 to 3.20", "Mo64": "11 Mo at 2.47 to 3.20, Br69 2.77", "Mo65": "O66 1.95, Mo52 2.29, Mo64 2.47, Mo49 3.01, Mo63 3.17, Br68 2.64", "Br69": "Mo60 2.66, Mo61 2.67, Mo64 2.77"}, "bader_charges_e": {"Mo52": 0.33, "Mo64": 0.15, "Mo65": 0.73, "Br69": -0.54, "sum over the atoms from the gas": -2.56}, "work_function_eV": 4.45, "dipole_e_Å": 0.23, "other_bonds_since_the_reactants": "Mo49–Mo65, Mo49–O66, Mo51–Br68, Mo52–O67, Mo53–O67, Mo56–O67, Mo60–Br69, Mo61–Br69 and 3 more formed, and Mo65–O67 parted"}, {"state": "the settled product", "bonded_neighbours_Å": {"Mo52": "O67 2.07, 11 Mo at 2.67 to 3.20, Br68 2.78", "Mo64": "11 Mo at 2.42 to 3.15", "Mo65": "O66 2.13, Mo64 2.42, Mo49 2.43, Mo52 2.74, Mo61 2.89, Br68 2.66", "Br69": "Mo57 2.63, Mo60 2.73, Mo61 2.80"}, "bader_charges_e": {"Mo52": 0.5, "Mo64": 0.09, "Mo65": 0.45, "Br69": -0.56}, "work_function_eV": 4.25, "dipole_e_Å": 0.34}], "positions_Å": {"the settled product": "Mo49 3.65 5.14 12.57; Mo50 2.65 7.65 12.70; Mo52 4.56 2.63 12.76; Mo53 6.32 5.11 12.66; Mo56 7.34 2.49 12.59; Mo57 -1.86 5.22 12.59; Mo60 -0.90 2.56 12.64; Mo61 0.83 5.18 12.72; Mo63 2.73 0.06 12.66; Mo64 1.81 2.58 12.58; Mo65 2.75 3.84 14.41; O66 2.33 5.89 14.01; O67 6.12 3.46 13.84; Br68 3.56 1.38 15.03; Br69 -0.80 4.24 14.79"}}, {"sort": "scission of its Mo–O bond", "equation": "MoO₂Br₂ → MoOBr₂* + O*", "outcome": "DFT joined no sound path from the reactants to the product. A proposed top converged to a saddle, which wasn't followed down.", "values": [{"quantity": "barrier, from the bound molecule to the highest saddle", "eV": {"r²SCAN+rVV10": 0.09, "optB88-vdW": 0.08, "rev-vdW-DF2": 0.1, "RPBE": 0.02}, "agreement": "The slab's 3 methods with dispersion span 0.02 eV, about a value near zero."}, {"quantity": "energy of the highest saddle, from the reactants apart", "eV": {"r²SCAN+rVV10": -5.58, "optB88-vdW": -4.95, "rev-vdW-DF2": -5.0, "RPBE": -2.9}, "agreement": "The slab's 3 methods with dispersion agree on the sign, and span 0.63 eV, or 11% of r²SCAN+rVV10's value. RPBE, without dispersion, has the same sign as r²SCAN+rVV10."}, {"quantity": "reaction energy with all the products on the surface, from the reactants apart", "eV": {"r²SCAN+rVV10": -6.07, "optB88-vdW": -5.39, "rev-vdW-DF2": -5.46, "RPBE": -3.34}, "agreement": "The slab's 3 methods with dispersion agree on the sign, and span 0.68 eV, or 11% of r²SCAN+rVV10's value. RPBE, without dispersion, has the same sign as r²SCAN+rVV10."}], "states": [{"state": "the saddle", "lengths_Å": {"Mo65–O67": 2.25, "O67–Mo49": 2.12}, "imaginary_wavenumber_per_cm": 85, "bonded_neighbours_Å": {"Mo49": "O67 2.12, 11 Mo at 2.37 to 3.14, Br68 3.17", "Mo65": "O66 1.92, O67 2.25, Mo49 2.37, Mo52 2.71, Mo53 2.79, Br69 2.63, Br68 2.81", "O67": "Mo61 2.06, Mo49 2.12, Mo64 2.14, Mo65 2.25"}, "bader_charges_e": {"Mo49": 0.36, "Mo65": 1.0, "O67": -1.16}, "moments_muB": {"cell": 0.57, "Mo49": -0.07, "Mo65": 0.62, "O67": 0.01}, "work_function_eV": 4.4, "dipole_e_Å": 0.26}, {"state": "the surface after the step", "is": "a minimum", "energy_eV": -6.07, "lengths_Å": {"Mo65–O67": 4.13, "Mo65–Mo54": 2.61, "O67–Mo50": 2.03}, "bonded_neighbours_Å": {"Mo50": "O67 2.03, 10 Mo at 2.67 to 3.15", "Mo54": "11 Mo at 2.61 to 3.15, Br69 2.68", "Mo65": "O66 2.02, Mo58 2.44, Mo59 2.48, Mo54 2.61, Mo55 3.41, Br69 2.70, Br68 3.10", "O67": "Mo50 2.03, Mo51 2.03, Mo55 2.06"}, "bader_charges_e": {"Mo50": 0.33, "Mo54": 0.19, "Mo65": 0.59, "O67": -1.13, "sum over the atoms from the gas": -2.8}, "work_function_eV": 4.32, "dipole_e_Å": 0.3, "other_bonds_since_the_reactants": "Mo51–O67, Mo53–Br69, Mo54–Br69, Mo55–Mo65, Mo55–O67, Mo57–Br68, Mo58–Mo65, Mo58–Br68 and 4 more formed, and Mo65–Br68 parted"}]}], "rates": {"about": "Rates are by transition-state theory, from each named method's energies on r²SCAN+rVV10's structures, with a value for each temperature. The spread is the range of the methods' logarithms. rev-vdW-DF2 and optB88-vdW are close kin, so their agreement shows little. Gases are ideal, with their translation, rigid rotation, symmetry number and spin. Calculated vibrations are r²SCAN+rVV10's harmonic ones, of the whole molecule and of the surface's light atoms that it engages. A small imaginary one counts as real, and any under 50 cm⁻¹ is raised to that. Estimated vibrations come from a rule of ours, which turns a gas's rigid motions into soft vibrations and is fitted to calculated ones, so their prefactors are only typical ones. On 919 calculated states, most of them outside that fit, it misses the free energy's thermal part by 12% on average (about 13-fold in a rate at 280 °C), and by far more with bulky ligands, so it's shifted to match a like calculated state where there is one. Every site is taken to cover 0.2 nm², to match the calculated one, to ignore its neighbours and to trap each molecule that strikes it while it's empty. Desorption follows from that by detailed balance. “At once” marks a constant over kT/h, about 10¹³ s⁻¹, where this theory fails and no spread is given. A reaction's rate is how fast an unreacted site is converted for good, if that were its only reaction. A product can fall back until its by-product leaves, or until a further step uses it up, which is assumed to take a second. Only the time that a site spends unreacted is counted, so a rate can exceed that step's. A reaction with no barrier, whose product lies below the bound molecule, is taken straight from the gas, with no wait as that molecule, so its rate is an upper limit. The rate includes the wait for a molecule, so it can't exceed the collisions, and methods that all reach that limit may still differ on the barrier. Tunnelling, other conformers and a weakly bound molecule's free gliding are left out, so the spread isn't the whole error. These are single steps on an ideal face, and not rates of growth.", "celsius": [150, 250, 350, 450], "gas_pressure_Pa": 10, "log10_collisions_with_a_site_per_second": [4.2, 4.1, 4.1, 4.1], "the_whole_molecule": {"vibrations": "calculated", "entropy_of_adsorption_J_per_mol_K_at_250_C_and_1_bar": -199, "desorption": {"log10_prefactor_per_second_at_250_C": 18.3, "arrhenius_activation_energy_eV_at_250_C": {"r²SCAN+rVV10": 5.58, "rev-vdW-DF2": 5.01, "optB88-vdW": 4.96}, "log10_rate_constant_per_second": {"r²SCAN+rVV10": [-48.2, -35.5, -26.9, -20.7], "rev-vdW-DF2": [-41.4, -30.0, -22.3, -16.7], "optB88-vdW": [-40.8, -29.5, -21.8, -16.3], "spread": [7.4, 6.0, 5.1, 4.4]}}, "log10_share_of_sites_taken_if_it_did_not_react": {"r²SCAN+rVV10": [0.0, 0.0, 0.0, 0.0], "rev-vdW-DF2": [0.0, 0.0, 0.0, 0.0], "optB88-vdW": [0.0, 0.0, 0.0, 0.0], "spread": [0.0, 0.0, 0.0, 0.0]}}, "reactions": [{"equation": "MoO₂Br₂ → MoBr* + O* + O* + Br*, in which further bonds part too", "note": "No barrier was found on the path to its product, so its rate is an upper limit.", "vibrations": "calculated", "log10_chance_that_a_colliding_molecule_reacts_before_it_leaves": {"r²SCAN+rVV10": [0.0, 0.0, 0.0, 0.0], "rev-vdW-DF2": [0.0, 0.0, 0.0, 0.0], "optB88-vdW": [0.0, 0.0, 0.0, 0.0], "spread": [0.0, 0.0, 0.0, 0.0]}, "log10_rate_per_site_per_second_if_it_were_the_only_reaction": {"r²SCAN+rVV10": [4.2, 4.1, 4.1, 4.1], "rev-vdW-DF2": [4.2, 4.1, 4.1, 4.1], "optB88-vdW": [4.2, 4.1, 4.1, 4.1], "spread": [0.0, 0.0, 0.0, 0.0]}}, {"equation": "MoO₂Br₂ → MoOBr₂* + O*", "note": "By r²SCAN+rVV10 at 250 °C its product mostly falls back, so its rate rests on the assumed further step, and would be higher if that is quicker, as when its parts move apart on the metal or one of them desorbs.", "vibrations": "calculated and estimated", "over_its_transition_state_from_the_bound_molecule": {"log10_prefactor_per_second_at_250_C": 12.9, "log10_rate_constant_per_second": {"r²SCAN+rVV10": [11.3, 11.6, 11.8, 12.0], "rev-vdW-DF2": [11.2, 11.5, 11.7, 11.9], "optB88-vdW": [11.3, 11.6, 11.8, 12.0], "spread": [0.1, 0.1, 0.1, 0.1]}}, "log10_rate_per_site_per_second_if_it_were_the_only_reaction": {"r²SCAN+rVV10": [4.0, 3.5, 3.0, 2.6], "rev-vdW-DF2": [3.8, 3.2, 2.7, 2.3], "optB88-vdW": [3.7, 3.1, 2.6, 2.2], "spread": [0.3, 0.4, 0.4, 0.4]}}]}, "run_times": ["placing of the adsorbate's starts, by geometry alone: 3 s on 4 vCPUs (AMD EPYC).", "relaxations with a learned potential, and not DFT, 2 runs (69 atoms): 1 to 28 s each on one shared H100.", "anneals by molecular dynamics, and relaxations with a learned potential, and not DFT, 3 runs (69 atoms): 32 to 57 s each on one shared H100.", "search for poses with the learned potential PET-MAD-S 1.6.0 and D3 (69 atoms): 923 s on 16 vCPUs (AMD EPYC).", "r²SCAN+rVV10 relaxation, with the learned potential PET-MAD choosing the steps, 10 runs (64 to 69 atoms): 103 to 653 s each on 16 vCPUs (AMD EPYC).", "r²SCAN+rVV10 single point, with a search for lower electronic states, 10 runs (64 to 69 atoms): 540 to 1,131 s each on 16 vCPUs (AMD EPYC, Intel Xeon).", "r²SCAN+rVV10 relaxation of a molecule in the DFT code, with the learned potential PET-MAD choosing the steps (5 atoms): 19 s on 8 vCPUs (AMD EPYC).", "r²SCAN+rVV10 single point of a molecule in the DFT code, with a search for lower electronic states (5 atoms): 58 s on 8 vCPUs (Intel Xeon).", "search for the step's paths with the learned potential PET-MAD and D3(BJ), 2 runs (69 atoms): 1,060 to 1,975 s each on 16 vCPUs (AMD EPYC).", "r²SCAN+rVV10 search for saddles and their ends in the DFT code, with the learned potential PET-MAD choosing the steps, 2 runs (69 atoms): 1,783 to 33,975 s each on 16 vCPUs (AMD EPYC).", "rev-vdW-DF2 single point, with a search for lower electronic states, 5 runs (64 to 69 atoms): 249 to 1,123 s each on 16 vCPUs (AMD EPYC, Intel Xeon).", "optB88-vdW single point, with a search for lower electronic states, 5 runs (64 to 69 atoms): 304 to 805 s each on 16 vCPUs (AMD EPYC, Intel Xeon).", "RPBE single point, with a search for lower electronic states, 5 runs (64 to 69 atoms): 319 to 487 s each on 16 vCPUs (AMD EPYC).", "rev-vdW-DF2 single point of a molecule in the DFT code, with a search for lower electronic states (5 atoms): 26 s on 8 vCPUs (AMD EPYC).", "optB88-vdW single point of a molecule in the DFT code, with a search for lower electronic states (5 atoms): 45 s on 8 vCPUs (Intel Xeon).", "RPBE single point of a molecule in the DFT code, with a search for lower electronic states (5 atoms): 24 s on 8 vCPUs (AMD EPYC).", "search for the lowest product with the learned potential PET-MAD and D3(BJ) (69 atoms): 137 s on 16 vCPUs (AMD EPYC).", "r²SCAN+rVV10 search near a path's top in the DFT code, with the learned potential PET-MAD choosing the steps, 2 runs (69 atoms): 2,251 to 2,414 s each on 16 vCPUs (AMD EPYC).", "r²SCAN+rVV10 search near a path's top in the DFT code, with the learned potential PET-MAD choosing the steps (69 atoms): 48 s on one H100.", "rev-vdW-DF2 single point, with a search for lower electronic states (69 atoms): 473 s on 32 vCPUs (Intel Xeon).", "optB88-vdW single point, with a search for lower electronic states (69 atoms): 239 s on 32 vCPUs (Intel Xeon).", "RPBE single point, with a search for lower electronic states (69 atoms): 363 s on 32 vCPUs (Intel Xeon).", "r²SCAN+rVV10 force constants by finite differences in the DFT code, 2 runs (69 atoms): 3,863 to 3,948 s each on 16 vCPUs (Intel Xeon).", "r²SCAN+rVV10 force constants by finite differences in the DFT code (5 atoms): 104 s on 8 vCPUs (AMD EPYC)."]}